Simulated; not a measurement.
{"formula": "Cu8In3Sn", "space_group": "P3m1", "property": "plasma frequency and Fermi velocity", "method": {"name": "r²SCAN", "program": "The DFT code and BoltzTraP2 26.3.1", "known_error": "In our tests on 28 metals, its plasma frequencies missed the measured ones by 13% in the median and were mostly too high, most of all in the magnets Fe and FeSn, at 1.7 and 2.6 times the measured."}, "notes": ["BoltzTraP2 interpolated the bands from 357 irreducible k-points. The sums over the Fermi surface are at 300 K, without spin–orbit coupling. The plasma frequency is Drude's, unscreened. All electrons are taken to have one mean free path λ, which isn't calculated. Correlations that make electrons heavier are left out.", "The remaining notes are on the crystal's structure and ground state.", "r²SCAN puts grey tin, the reference for Sn, about 0.1 eV per atom too far below white tin, the metal (against the real difference in Mehl et al., arXiv:2010.07168). So a metal's formation energy can be about 0.1 eV too high for each Sn atom, as our fit to measured intermetallics also finds, with a wide scatter. That changes its energy above the hull only where elemental Sn is a competing phase."], "caution": "The crystal's structure or ground state is in some doubt; see the notes after the results.", "values": {"plasma_frequency_eV": 6.1, "rms_fermi_velocity_1e5_m_per_s": 10.3, "resistivity_times_mean_free_path_1e-16_ohm_m2": 14.3, "lowest_plasma_frequency_eV": 5.54, "highest_plasma_frequency_eV": 7.09, "resistivity_times_mean_free_path_along_best_axis_1e-16_ohm_m2": 11.3, "resistivity_times_mean_free_path_along_worst_axis_1e-16_ohm_m2": 16.5}, "structure": {"cell": {"a": 5.014, "c": 8.186}, "sites": [["Cu", "1a", 0, 0, 0], ["Cu", "1a", 0, 0, 0.4991], ["Cu", "3d", 0.1679, 0.8321, 0.2486], ["Cu", "3d", 0.8326, 0.1674, 0.7495], ["In", "1b", "1/3", "2/3", 0.5645], ["In", "1b", "1/3", "2/3", 0.942], ["In", "1c", "2/3", "1/3", 0.0524], ["Sn", "1c", "2/3", "1/3", 0.4393]], "relaxed_in": "r²SCAN", "starting_structure": "a calculated one from the Alexandria database"}, "ground_state": {"method": "r²SCAN", "program": "dft", "energy_above_hull_meV_per_atom": 51, "magnetic_order": "none"}, "notes_on_the_results": {"notes": ["The plasma frequency is 5.54 eV in the ab plane and 7.09 along c, with a root mean square of 6.10. On their own k-mesh, these sums have 0.20 states per eV and atom at the Fermi level.", "The resistivity times λ is 16.5 × 10⁻¹⁶ Ω m² in the ab plane and 11.3 along c, with a harmonic mean of 14.3.", "The remaining notes are on the crystal's structure and ground state.", "Another structure of this formula, one from Alexandria in space group R3m, lies 25 meV per atom below the crystal."]}, "run_times": {"this_property": ["r²SCAN single point with band energies (12 atoms, 288 k-points, bands at 54 k-points): 43 s on 4 vCPUs (Intel Xeon).", "r²SCAN single point with band energies, 4 runs (12 atoms, 288 k-points): from 14 s (bands at 147 k-points) to 63 s (bands at 357 k-points) on 16 vCPUs (Intel Xeon), summing to 2.9 min.", "BoltzTraP2, band interpolation and Boltzmann transport, 3 runs (12 atoms, 5 bands): from 10 s (357 irreducible k-points) to 18 s (54 irreducible k-points) on 4 vCPUs (AMD EPYC), summing to 40 s.", "Together these used 51 vCPU-minutes."]}}